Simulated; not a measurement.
{"formula": "Tl2Co3AcF12", "space_group": "R-3", "property": "magnetic ground state among collinear orders", "method": {"name": "r²SCAN+U (U = 2.3 eV on Co)", "program": "dft", "known_error": "On oxides and halides with a U in our tests, it told rightly whether a magnet has a net moment or is an antiferromagnet in 158 of 184, missed measured ordered moments by 0.3 μB on average, and gave an order to 10 of 11 that really have none."}, "notes": ["The moments are spins alone, and a site's is that within a sphere whose radius is about 0.4 of its atom's shortest bond.", "A label such as F2 counts that element's sites, in the structure's order.", "The values with spin–orbit coupling rest on a further run, with no atom moved and the spins started along c. All the others leave it out.", "With a U, an order of the d orbitals can distort a crystal far more than it really does."], "caution": "Some of these results are doubtful; see the notes after them.", "values": {"magnetic_order": "ferromagnetic", "kind_of_order_is_decided_in_this_method": false, "net_moment_μB_per_formula_unit": 10.0, "magnetisation_T": 0.42, "site_moments_μB": {"Co": 2.82, "F2": 0.09, "F1": 0.06}, "spin_polarisation_at_fermi_level_percent": -100, "whole_band_gap_of_the_insulating_spin_eV": 5.34, "with_spin_orbit": {"sizes_of_spin_moments_μB": {"Co": 2.82}, "net_spin_moment_μB_per_formula_unit": 9.99}, "without_it_on_the_same_k_points": {"sizes_of_spin_moments_μB": {"Co": 2.82}, "net_spin_moment_μB_per_formula_unit": 10.0}, "list_of_orders": [{"order": "parallel spins", "energy_meV_per_magnetic_atom": 0}, {"order": "spins opposed in none of the Co–Co pairs at 3.80 Å, all at 5.91 Å and none at 6.58 Å", "energy_meV_per_magnetic_atom": 0.5}, {"order": "spins opposed in 2/3 of the Co–Co pairs at 3.80 Å, 2/3 at 5.91 Å and 1/3 at 6.58 Å", "energy_meV_per_magnetic_atom": 7.3}, {"order": "spins opposed in 2/3 of the Co–Co pairs at 3.80 Å, 1/3 at 5.91 Å and 1/3 at 6.58 Å", "energy_meV_per_magnetic_atom": 8.1}]}, "structure": {"cell": {"a": 7.599, "c": 16.454}, "sites": [["Tl", "6c", 0, 0, 0.3874], ["Co", "9d", 0.5, 0, 0.5], ["Ac", "3a", 0, 0, 0], ["F", "18f", 0.0402, 0.5173, 0.3821], ["F", "18f", 0.0951, 0.5489, 0.8056]], "relaxed_in": "r²SCAN+U (U = 2.3 eV on Co)", "starting_structure": "a calculated one from the Alexandria database"}, "ground_state": {"method": "r²SCAN+U", "program": "dft", "energy_above_hull_meV_per_atom": 54}, "notes_on_the_results": {"notes": ["By their coarse meshes of k-points, the list's energies can be several meV off.", "The polarisation is averaged over about 0.1 eV, and is negative since it favours the minority spin.", "The crystal's structure is within 0.1 Å of space group R-3m.", "The crystal's relaxation began in space group R-3m with 18 atoms in the primitive cell, and didn't keep that symmetry.", "The magnetic order is undecided, since the lowest states are too close to rank with confidence. One of them has opposed spins and no net moment, and the values are for another. The pairs that F bridges at over 140° are Co–F–Co at 3.80 Å (142°).", "This is the lowest state found from seven collinear starts. The list's distances and energies, per Co, are from rougher runs with fewer k-points, on the structure relaxed from parallel spins. With the full k-points, and relaxed only where that promised a gain, the best other state lies 0.4 meV per Co higher. The list leaves out further states, from +8.8 up.", "The electrons with a U may settle in several states, and this is the lowest that a search found in this cell. The orbitals with a U have less symmetry than the starting structure, and the atoms were free to follow.", "The ground state's Fermi level lies about 0.3 eV above a gap of about 0.4 eV, with 2 electrons between them for every 18 atoms, and about 0.2 eV below a gap of about 2.6 eV, with 1 hole between them for every 18 atoms. It is a half-metal, with its gap in the majority spin.", "The crystal comes out as a metal with its U, which suits insulators: a U favours moments, and an order of charges or orbitals that would open a gap can be missed."]}}